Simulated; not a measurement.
{"formula": "TlPuBr6", "space_group": "R-3", "property": "orbital make-up of the electronic states", "method": {"name": "r²SCAN+rVV10, with Löwdin's projections of the states", "program": "our DFT code", "known_error": "In our tests on 61 crystals, our DFT code and VASP agreed within 0.05 eV on a centre and 1 point on a share nine times in ten, but another choice of orbitals often changes a share by 10 to 60% of itself, and typically moves a centre by 0.1 eV, or by 0.3 for an early metal's d and 0.7 for a metal's p."}, "notes": ["Our DFT code projects the states on free atoms' orbitals, made orthogonal by Löwdin's method, and our own script averages over energy, so counts and shares are approximate.", "A shell's centre is the mean energy of the middle 80% of its filled states, over all its element's atoms, and its marks are the means around their 10% and 90% points. Its count includes its share of the bonds, so a formally empty shell has one too.", "Energies are from the valence-band top, and states are counted down to −12 eV, or −17 for Tl 6s, Tl 6p, Pu 6d and Br 4p. A shell may have gaps between its marks, so its centre is a mean and needn't be a level. Weight in a distant band can pull a mark far out, and the centre too.", "In reality the 5f states of Pu are much changed by spin–orbit coupling and by correlation, which are left out, so their figures are only a rough guide.", "The shares of the highest filled and the lowest empty state are means over any states that are degenerate with them. Those within 0.3 eV can differ, since a flatter band nearby can outweigh that state.", "The rest of the states lies in shells that aren't named, such as most elements' outer s, or in no orbital, as between the atoms. Most metals' empty p shells aren't projected on, so their neighbours' counts and shares take in part of that weight.", "The d shell of Pu is wide enough to take in part of the neighbours' states, so its weight in the filled states can be too high.", "These states are calculated without spin–orbit coupling, which would split Br 4p and Tl 6p.", "The remaining notes are on the crystal's structure and ground state.", "A partly filled 5f shell has several states in r²SCAN, and a calculation can end in one that is up to 0.1 eV per atom above the lowest, with another gap and another ranking of the magnetic orders. An order of the 5f electrons can distort a crystal far more here than it really does: in our tests it strained a cubic one by 3.5%.", "r²SCAN puts the filled 5f levels of plutonium too high and the empty ones too low, so the real gap may be much wider than r²SCAN's, as it was by 1.5 to 2 eV in our tests of three dioxides.", "r²SCAN+rVV10 can choose the wrong magnetic order, or give one to a crystal that really has none."], "caution": "The crystal's structure or ground state is in some doubt; see the notes after the results.", "values": {"filled_shells": {"Tl 6s": {"electrons_per_atom": 2.0, "centre_eV": -3.38, "lower_mark_eV": -4.2, "upper_mark_eV": -1.0}, "Tl 6p": {"electrons_per_atom": 0.6, "centre_eV": null, "lower_mark_eV": null, "upper_mark_eV": -0.8}, "Pu 6d": {"electrons_per_atom": 2.5, "centre_eV": null, "lower_mark_eV": null, "upper_mark_eV": -1.2}, "Pu 5f": {"electrons_per_atom": 5.0, "centre_eV": -1.29, "lower_mark_eV": -1.9, "upper_mark_eV": -0.3}, "Br 4p": {"electrons_per_atom": 5.1, "centre_eV": -1.31, "lower_mark_eV": -2.7, "upper_mark_eV": -0.2}}, "shares_within_0.3_eV_of_the_valence_band_top_percent": {"Br 4p": 91, "Pu 5f": 8, "the rest": 1}, "shares_within_0.3_eV_of_the_conduction_band_bottom_percent": {"Pu 5f": 68, "Br 4p": 30, "the rest": 2}, "shares_of_the_highest_filled_state_percent": {"Br 4p": 98, "Pu 5f": 1, "the rest": 1}, "shares_of_the_lowest_empty_state_percent": {"Pu 5f": 99, "the rest": 1}}, "structure": {"cell": {"a": 10.091, "c": 8.937}, "sites": [["Tl", "3a", 0, 0, 0], ["Pu", "3b", 0, 0, 0.5], ["Br", "18f", 0.0542, 0.2351, 0.6779]], "relaxed_in": "r²SCAN+rVV10", "starting_structure": "a calculated one from the Alexandria database"}, "ground_state": {"method": "r²SCAN+rVV10", "program": "our DFT code", "energy_above_hull_meV_per_atom": 86, "magnetic_order": "antiferromagnetic", "kind_of_order_is_decided_in_this_method": false}, "notes_on_the_results": {"notes": ["Part of Tl 6p lies far down, among the s bands, which pull its lower mark down to −13.6 eV, and can pull its centre too, which comes out at −3.73 eV, so neither is given as a value.", "Part of Pu 6d lies far down, among the s bands, which pull its lower mark down to −13.7 eV, and can pull its centre too, which comes out at −4.43 eV, so neither is given as a value.", "The remaining notes are on the crystal's structure and ground state.", "The crystal's relaxation began in space group C2/m with 8 atoms in the primitive cell, and didn't keep that symmetry, though it ended within 0.03 Å of some that it had lacked.", "The ground state's moments on plutonium are the spins alone, without the orbital moments that spin–orbit coupling brings. The real moments on plutonium, and their order, may be quite different, or they may vanish.", "The magnetic order is undecided, since the lowest states are too close to rank with confidence.", "The gap depends on the order: in r²SCAN+rVV10 and on the same k-points, another state, with a net moment of 3.0 μB per formula unit, has a gap that is 0.05 eV narrower."]}, "run_times": {"this_property": ["Our DFT code, r²SCAN+rVV10 single point with density of states (16 atoms, 60 k-points, 378-point k-mesh for the density of states, spin-polarised): 1.7 min on 16 vCPUs (AMD EPYC)."]}}